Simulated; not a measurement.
{"material": "amorphous Al₀.₅Ti₀.₅O₁.₂₇N₀.₃₂ on GaN", "family": "amorphous insulators on GaN and silicon carbide", "design": {"channel": "GaN", "host": "Ti", "guest": "Al", "share": 0.5, "nitrogen": 0.2}, "what": "one periodic stack of amorphous Al₀.₅Ti₀.₅O₁.₂₇N₀.₃₂ and GaN(0001), with two interfaces", "formula": "Al23Ga120Ti23H18N137O64", "method": "Quenched from the melt with the learned potential PET-MAD, and partly relaxed in r²SCAN with the channel's inner planes held. The barriers use this stack's line-up, HSE06 edges for the channel, and dielectric-dependent PBE0 edges for the vibrating glass. The channel is two mirrored halves, whose backs are capped with hydrogen and face each other across a gap.", "check_against_measurements": {"summary": "Barriers for holes were compared with 18 photoemission values from three groups, mostly of simple oxides on GaN. A change of insulator within one group's values was 0.63 eV off, against 1.03 eV for predicting no change, but among the metal oxides alone it was hardly better than predicting no change. Barriers for electrons failed the same check (1.6 eV off, no better than no change), and oxynitrides, the interface's own dipole and the other properties are unchecked.", "properties": {"barrier for holes": {"bar": "missed, with an error in a change of 0.63 eV, where 0.5 was allowed and predicting no change gives 1.03", "least_change_taken_as_resolved": "0.65 eV"}}, "failed": {"barrier for electrons": "an error in a change of 1.63 eV, against a bar of 0.50 and 1.60 for predicting no change"}}, "known_limit": "Against 12 measured cases on GaN and SiC, ten of this method's conduction edges were within about 0.8 eV, as often high as low. MgO's was about 3 eV too low, and that of an oxide of Al and Ti 1.5 eV too high. So a change in the barrier for electrons between insulators was no better than predicting none.", "caveats": ["By our own rule, a cell is partly crystallised if its cations' strongest Bragg peak is over half a perfect crystal's. Glassy ones have 0.15 to 0.4 of it, and some lie between.", "The hybrid's gaps of these glasses can miss those of real films by about 2 eV either way. Silica's is 9.9 eV against a measured 8.9 (Afanas'ev and Stesmans, 2000), and MgO's barriers on GaN are 2.3 eV for holes and 0.1 for electrons, against a measured 1.2 and 2.8 (Supardan and colleagues, 2019)."], "why_null": "On GaN, this method put the conduction edge about 3 eV too low for MgO, and 1.5 eV too high for an oxide of Al and Ti, so it gives no barrier for electrons for insulators like those.", "against_photoemission": "This very pair wasn't compared. In the check's Al₀.₆₄Ti₀.₃₆O₁.₆₈ on GaN, the insulator's conduction edge over the channel's valence edge is 1.55 eV above one group's measured value, and the barrier for holes is 0.66 eV above one group's measured value. Nitrogen moves the valence edge, and this design may miss by another amount.", "quench_ps": 13.8, "partly_crystallised": false, "strongest_bragg_peak_of_the_cations": 0.26, "barriers_ev": {"electrons": null, "holes": 0.389}, "r2scan_gap_at_one_k_point_ev": 1.685, "largest_force_left_ev_angstrom": 0.115, "structure_from_learned_potential": {"lattice_angstrom": [[9.567, 5.524, 0.0], [-9.567, 5.524, 0.0], [0.0, 0.0, 45.887]], "sites_fractional": [["Ga", 0.9923, 0.4962, 0.6128], ["Ga", 0.161, 0.8355, 0.6097], ["Ga", 0.997, 0.0009, 0.6081], ["Ga", 0.1675, 0.3395, 0.6126], ["Ga", 0.3268, 0.6702, 0.6127], ["Ga", 0.331, 0.1738, 0.6112], ["Ga", 0.5021, 0.507, 0.6098], ["Ga", 0.6637, 0.8329, 0.611], ["Ga", 0.4948, 0.9997, 0.61], ["Ga", 0.6658, 0.3363, 0.6093], ["Ga", 0.8334, 0.6688, 0.6111], ["Ga", 0.8296, 0.1659, 0.611], ["N", 0.1597, 0.6657, 0.5979], ["N", 0.3304, 0.0048, 0.5977], ["N", 0.1647, 0.1726, 0.5968], ["N", 0.3344, 0.5082, 0.5977], ["N", 0.4949, 0.8325, 0.5975], ["N", 0.4984, 0.3369, 0.5971], ["N", 0.6679, 0.6708, 0.5966], ["N", 0.8283, 1.0, 0.5971], ["N", 0.6619, 0.1662, 0.5971], ["N", 0.8332, 0.5017, 0.5965], ["N", 0.9973, 0.834, 0.5956], ["N", 0.9972, 0.3318, 0.5978], ["Ga", 0.1655, 0.6657, 0.5552], ["Ga", 0.3329, 0.0009, 0.5548], ["Ga", 0.1669, 0.1683, 0.5546], ["Ga", 0.3332, 0.5013, 0.5551], ["Ga", 0.4989, 0.8322, 0.5549], ["Ga", 0.4997, 0.3337, 0.5546], ["Ga", 0.6673, 0.6674, 0.5545], ["Ga", 0.8323, 1.0, 0.5546], ["Ga", 0.6663, 0.1666, 0.5545], ["Ga", 0.8344, 0.5008, 0.5546], ["Ga", 0.9994, 0.8327, 0.5539], ["Ga", 0.0001, 0.3333, 0.5552], ["N", 0.0, 0.5, 0.5409], ["N", 0.1667, 0.8333, 0.5409], ["N", 0.0, 0.0, 0.5409], ["N", 0.1667, 0.3333, 0.5409], ["N", 0.3333, 0.6667, 0.5409], ["N", 0.3333, 0.1667, 0.5409], ["N", 0.5, 0.5, 0.5409], ["N", 0.6667, 0.8333, 0.5409], ["N", 0.5, 0.0, 0.5409], ["N", 0.6667, 0.3333, 0.5409], ["N", 0.8333, 0.6667, 0.5409], ["N", 0.8333, 0.1667, 0.5409], ["Ga", 0.0, 0.5, 0.4983], ["Ga", 0.1667, 0.8333, 0.4983], ["Ga", 0.0, 0.0, 0.4983], ["Ga", 0.1667, 0.3333, 0.4983], ["Ga", 0.3333, 0.6667, 0.4983], ["Ga", 0.3333, 0.1667, 0.4983], ["Ga", 0.5, 0.5, 0.4983], ["Ga", 0.6667, 0.8333, 0.4983], ["Ga", 0.5, 0.0, 0.4983], ["Ga", 0.6667, 0.3333, 0.4983], ["Ga", 0.8333, 0.6667, 0.4983], ["Ga", 0.8333, 0.1667, 0.4983], ["N", 0.1667, 0.6667, 0.4843], ["N", 0.3333, 1.0, 0.4843], ["N", 0.1667, 0.1667, 0.4843], ["N", 0.3333, 0.5, 0.4843], ["N", 0.5, 0.8333, 0.4843], ["N", 0.5, 0.3333, 0.4843], ["N", 0.6667, 0.6667, 0.4843], ["N", 0.8333, 1.0, 0.4843], ["N", 0.6667, 0.1667, 0.4843], ["N", 0.8333, 0.5, 0.4843], ["N", 0.0, 0.8333, 0.4843], ["N", 1.0, 0.3333, 0.4843], ["Ga", 0.1667, 0.6667, 0.4417], ["Ga", 0.3333, 1.0, 0.4417], ["Ga", 0.1667, 0.1667, 0.4417], ["Ga", 0.3333, 0.5, 0.4417], ["Ga", 0.5, 0.8333, 0.4417], ["Ga", 0.5, 0.3333, 0.4417], ["Ga", 0.6667, 0.6667, 0.4417], ["Ga", 0.8333, 1.0, 0.4417], ["Ga", 0.6667, 0.1667, 0.4417], ["Ga", 0.8333, 0.5, 0.4417], ["Ga", 0.0, 0.8333, 0.4417], ["Ga", 1.0, 0.3333, 0.4417], ["N", 0.0, 0.5, 0.4277], ["N", 0.1667, 0.8333, 0.4277], ["N", 0.0, 0.0, 0.4277], ["N", 0.1667, 0.3333, 0.4277], ["N", 0.3333, 0.6667, 0.4277], ["N", 0.3333, 0.1667, 0.4277], ["N", 0.5, 0.5, 0.4277], ["N", 0.6667, 0.8333, 0.4277], ["N", 0.5, 0.0, 0.4277], ["N", 0.6667, 0.3333, 0.4277], ["N", 0.8333, 0.6667, 0.4277], ["N", 0.8333, 0.1667, 0.4277], ["Ga", 0.0, 0.5, 0.3851], ["Ga", 0.1667, 0.8333, 0.3851], ["Ga", 0.0, 0.0, 0.3851], ["Ga", 0.1667, 0.3333, 0.3851], ["Ga", 0.3333, 0.6667, 0.3851], ["Ga", 0.3333, 0.1667, 0.3851], ["Ga", 0.5, 0.5, 0.3851], ["Ga", 0.6667, 0.8333, 0.3851], ["Ga", 0.5, 0.0, 0.3851], ["Ga", 0.6667, 0.3333, 0.3851], ["Ga", 0.8333, 0.6667, 0.3851], ["Ga", 0.8333, 0.1667, 0.3851], ["N", 0.1667, 0.6667, 0.3711], ["N", 0.3333, 1.0, 0.3711], ["N", 0.1667, 0.1667, 0.3711], ["N", 0.3333, 0.5, 0.3711], ["N", 0.5, 0.8333, 0.3711], ["N", 0.5, 0.3333, 0.3711], ["N", 0.6667, 0.6667, 0.3711], ["N", 0.8333, 1.0, 0.3711], ["N", 0.6667, 0.1667, 0.3711], ["N", 0.8333, 0.5, 0.3711], ["N", 0.0, 0.8333, 0.3711], ["N", 1.0, 0.3333, 0.3711], ["H", 0.3333, 1.0, 0.3489], ["H", 0.1667, 0.1667, 0.3489], ["H", 0.3333, 0.5, 0.3489], ["H", 0.5, 0.8333, 0.3489], ["H", 0.6667, 0.6667, 0.3489], ["H", 0.6667, 0.1667, 0.3489], ["H", 0.8333, 0.5, 0.3489], ["H", 0.0, 0.8333, 0.3489], ["H", 1.0, 0.3333, 0.3489], ["Ga", 0.9972, 0.4996, 0.9958], ["Ga", 0.1676, 0.8339, 0.0005], ["Ga", 0.0012, 0.0001, 0.9997], ["Ga", 0.1585, 0.3289, 0.9969], ["Ga", 0.3305, 0.6719, 0.9977], ["Ga", 0.33, 0.1669, 0.0043], ["Ga", 0.4979, 0.4979, 0.0024], ["Ga", 0.6658, 0.8308, 0.0004], ["Ga", 0.4988, 0.0006, 0.0019], ["Ga", 0.6658, 0.3307, 0.0021], ["Ga", 0.8354, 0.6662, 0.0037], ["Ga", 0.8282, 0.1562, 0.9967], ["N", 0.1629, 0.6639, 0.0137], ["N", 0.3323, 1.0, 0.0155], ["N", 0.1623, 0.1691, 0.0146], ["N", 0.3281, 0.4997, 0.011], ["N", 0.5002, 0.8325, 0.0136], ["N", 0.4997, 0.3331, 0.0156], ["N", 0.6648, 0.6649, 0.0149], ["N", 0.8335, 0.9952, 0.0136], ["N", 0.6674, 0.1648, 0.0145], ["N", 0.8329, 0.4968, 0.0142], ["N", 0.0016, 0.8356, 0.0148], ["N", 0.9927, 0.3295, 0.0116], ["Ga", 0.1656, 0.6656, 0.056], ["Ga", 0.3331, 0.9993, 0.0575], ["Ga", 0.165, 0.1675, 0.0569], ["Ga", 0.3311, 0.4997, 0.0555], ["Ga", 0.4998, 0.8326, 0.0564], ["Ga", 0.5007, 0.3336, 0.0577], ["Ga", 0.6666, 0.667, 0.0573], ["Ga", 0.8338, 0.0001, 0.0562], ["Ga", 0.6677, 0.1663, 0.0567], ["Ga", 0.8345, 0.4991, 0.0567], ["Ga", 0.0012, 0.8349, 0.0571], ["Ga", 0.9985, 0.333, 0.0548], ["N", 0.0, 0.5, 0.0705], ["N", 0.1667, 0.8333, 0.0705], ["N", 0.0, 0.0, 0.0705], ["N", 0.1667, 0.3333, 0.0705], ["N", 0.3333, 0.6667, 0.0705], ["N", 0.3333, 0.1667, 0.0705], ["N", 0.5, 0.5, 0.0705], ["N", 0.6667, 0.8333, 0.0705], ["N", 0.5, 0.0, 0.0705], ["N", 0.6667, 0.3333, 0.0705], ["N", 0.8333, 0.6667, 0.0705], ["N", 0.8333, 0.1667, 0.0705], ["Ga", 0.0, 0.5, 0.1132], ["Ga", 0.1667, 0.8333, 0.1132], ["Ga", 0.0, 0.0, 0.1132], ["Ga", 0.1667, 0.3333, 0.1132], ["Ga", 0.3333, 0.6667, 0.1132], ["Ga", 0.3333, 0.1667, 0.1132], ["Ga", 0.5, 0.5, 0.1132], ["Ga", 0.6667, 0.8333, 0.1132], ["Ga", 0.5, 0.0, 0.1132], ["Ga", 0.6667, 0.3333, 0.1132], ["Ga", 0.8333, 0.6667, 0.1132], ["Ga", 0.8333, 0.1667, 0.1132], ["N", 0.1667, 0.6667, 0.1272], ["N", 0.3333, 1.0, 0.1272], ["N", 0.1667, 0.1667, 0.1272], ["N", 0.3333, 0.5, 0.1272], ["N", 0.5, 0.8333, 0.1272], ["N", 0.5, 0.3333, 0.1272], ["N", 0.6667, 0.6667, 0.1272], ["N", 0.8333, 1.0, 0.1272], ["N", 0.6667, 0.1667, 0.1272], ["N", 0.8333, 0.5, 0.1272], ["N", 0.0, 0.8333, 0.1272], ["N", 1.0, 0.3333, 0.1272], ["Ga", 0.1667, 0.6667, 0.1698], ["Ga", 0.3333, 1.0, 0.1698], ["Ga", 0.1667, 0.1667, 0.1698], ["Ga", 0.3333, 0.5, 0.1698], ["Ga", 0.5, 0.8333, 0.1698], ["Ga", 0.5, 0.3333, 0.1698], ["Ga", 0.6667, 0.6667, 0.1698], ["Ga", 0.8333, 1.0, 0.1698], ["Ga", 0.6667, 0.1667, 0.1698], ["Ga", 0.8333, 0.5, 0.1698], ["Ga", 0.0, 0.8333, 0.1698], ["Ga", 1.0, 0.3333, 0.1698], ["N", 0.0, 0.5, 0.1837], ["N", 0.1667, 0.8333, 0.1837], ["N", 0.0, 0.0, 0.1837], ["N", 0.1667, 0.3333, 0.1837], ["N", 0.3333, 0.6667, 0.1837], ["N", 0.3333, 0.1667, 0.1837], ["N", 0.5, 0.5, 0.1837], ["N", 0.6667, 0.8333, 0.1837], ["N", 0.5, 0.0, 0.1837], ["N", 0.6667, 0.3333, 0.1837], ["N", 0.8333, 0.6667, 0.1837], ["N", 0.8333, 0.1667, 0.1837], ["Ga", 0.0, 0.5, 0.2264], ["Ga", 0.1667, 0.8333, 0.2264], ["Ga", 0.0, 0.0, 0.2264], ["Ga", 0.1667, 0.3333, 0.2264], ["Ga", 0.3333, 0.6667, 0.2264], ["Ga", 0.3333, 0.1667, 0.2264], ["Ga", 0.5, 0.5, 0.2264], ["Ga", 0.6667, 0.8333, 0.2264], ["Ga", 0.5, 0.0, 0.2264], ["Ga", 0.6667, 0.3333, 0.2264], ["Ga", 0.8333, 0.6667, 0.2264], ["Ga", 0.8333, 0.1667, 0.2264], ["N", 0.1667, 0.6667, 0.2403], ["N", 0.3333, 1.0, 0.2403], ["N", 0.1667, 0.1667, 0.2403], ["N", 0.3333, 0.5, 0.2403], ["N", 0.5, 0.8333, 0.2403], ["N", 0.5, 0.3333, 0.2403], ["N", 0.6667, 0.6667, 0.2403], ["N", 0.8333, 1.0, 0.2403], ["N", 0.6667, 0.1667, 0.2403], ["N", 0.8333, 0.5, 0.2403], ["N", 0.0, 0.8333, 0.2403], ["N", 1.0, 0.3333, 0.2403], ["H", 0.3333, 1.0, 0.2626], ["H", 0.1667, 0.1667, 0.2626], ["H", 0.3333, 0.5, 0.2626], ["H", 0.5, 0.8333, 0.2626], ["H", 0.6667, 0.6667, 0.2626], ["H", 0.6667, 0.1667, 0.2626], ["H", 0.8333, 0.5, 0.2626], ["H", 0.0, 0.8333, 0.2626], ["H", 1.0, 0.3333, 0.2626], ["Ti", 0.9006, 0.5618, 0.8514], ["O", 0.9575, 0.3974, 0.8558], ["O", 0.0108, 0.9901, 0.6475], ["Al", 0.6814, 0.6462, 0.949], ["O", 0.4575, 0.8099, 0.7983], ["O", 0.4381, 0.3308, 0.8059], ["O", 0.2083, 0.3759, 0.853], ["O", 0.6442, 0.8347, 0.6513], ["O", 0.4523, 0.9071, 0.8505], ["Ti", 0.0989, 0.079, 0.7262], ["O", 0.3324, 0.8477, 0.9], ["O", 0.6786, 0.288, 0.8041], ["Ti", 0.8785, 0.6107, 0.7238], ["Ti", 0.8064, 0.3086, 0.6778], ["Ti", 0.8197, 0.4255, 0.781], ["Ti", 0.538, 0.0166, 0.8848], ["O", 0.7671, 0.4354, 0.8793], ["N", 0.8398, 0.6719, 0.6519], ["N", 0.184, 0.9149, 0.8489], ["Al", 0.8591, 0.7752, 0.8973], ["Al", 0.2968, 0.5229, 0.7289], ["Ti", 0.0093, 0.3998, 0.7368], ["Ti", 0.6328, 0.0042, 0.6732], ["O", 0.3202, 0.0462, 0.9207], ["O", 0.9928, 0.7623, 0.9122], ["O", 0.49, 0.0154, 0.961], ["Ti", 0.3576, 0.3852, 0.6737], ["O", 0.8873, 0.7505, 0.7511], ["O", 0.3393, 0.9029, 0.7049], ["O", 0.6322, 0.2977, 0.9614], ["O", 0.2872, 0.6525, 0.8472], ["O", 0.6478, 0.1493, 0.693], ["N", 0.2069, 0.379, 0.6528], ["Al", 0.1477, 0.4972, 0.8639], ["O", 0.9112, 0.0022, 0.7302], ["O", 0.7901, 0.4558, 0.6975], ["N", 0.8476, 0.7265, 0.8558], ["Ti", 0.076, 0.4338, 0.9325], ["O", 0.4556, 0.1259, 0.871], ["Al", 0.3027, 0.8408, 0.668], ["O", 0.6442, 0.8177, 0.8516], ["N", 0.4949, 0.6093, 0.8163], ["O", 0.0059, 0.7194, 0.6996], ["N", 0.1678, 0.8538, 0.9594], ["N", 0.9779, 0.0444, 0.8524], ["O", 0.6988, 0.6242, 0.9116], ["O", 0.9223, 0.2995, 0.7034], ["Al", 0.1373, 0.1989, 0.8666], ["O", 0.1625, 0.8468, 0.6508], ["Ti", 0.8257, 0.2817, 0.8839], ["Al", 0.3416, 0.0264, 0.7347], ["Al", 0.6531, 0.1567, 0.9462], ["N", 0.8441, 0.9397, 0.9078], ["O", 0.1628, 0.5357, 0.7068], ["N", 0.6728, 0.4321, 0.759], ["O", 0.6547, 0.1914, 0.9087], ["O", 0.7292, 0.1019, 0.8656], ["Ti", 0.7773, 0.8178, 0.735], ["O", 0.6582, 0.7867, 0.7651], ["O", 0.5277, 0.5181, 0.6508], ["N", 0.7814, 0.1048, 0.9573], ["Ti", 0.5803, 0.7107, 0.6839], ["Ti", 0.0632, 0.8402, 0.7742], ["O", 0.1248, 0.3204, 0.956], ["O", 0.469, 0.962, 0.6509], ["Al", 0.3753, 0.906, 0.7898], ["O", 0.4319, 0.2078, 0.7457], ["O", 0.6662, 0.7932, 0.9593], ["Al", 0.1531, 0.5036, 0.6693], ["Ti", 0.8056, 0.9811, 0.8689], ["Al", 0.3414, 0.0788, 0.8404], ["Ti", 0.4002, 0.4238, 0.8362], ["O", 0.0714, 0.6443, 0.8664], ["N", 0.9509, 0.2668, 0.9086], ["O", 0.3269, 0.1907, 0.9644], ["O", 0.5356, 0.4902, 0.962], ["O", 0.898, 0.5551, 0.8121], ["N", 0.003, 0.5287, 0.9544], ["Ti", 0.4877, 0.6677, 0.7776], ["Al", 0.6275, 0.4614, 0.8913], ["O", 0.299, 0.2074, 0.8549], ["O", 0.8806, 0.3121, 0.766], ["O", 0.1531, 0.3785, 0.7473], ["N", 0.7148, 0.6829, 0.7041], ["O", 0.3998, 0.5522, 0.6952], ["Ti", 0.2482, 0.8008, 0.8643], ["Al", 0.0088, 0.8966, 0.8409], ["O", 0.9702, 0.5537, 0.7485], ["O", 0.436, 0.5032, 0.7513], ["O", 0.4438, 0.9693, 0.7542], ["O", 0.0951, 0.9779, 0.6935], ["Al", 0.4426, 0.85, 0.7279], ["N", 0.1643, 0.1643, 0.9062], ["Ti", 0.5223, 0.2552, 0.7868], ["O", 0.1947, 0.802, 0.786], ["Al", 0.0026, 0.8228, 0.6692], ["O", 0.8411, 0.6713, 0.9631], ["O", 0.2832, 0.6772, 0.6538], ["O", 0.7886, 0.1451, 0.6511], ["Al", 0.7171, 0.9409, 0.9357], ["O", 0.4859, 0.3309, 0.9116], ["O", 0.4064, 0.0693, 0.8052], ["Al", 0.4657, 0.7598, 0.8352], ["Ti", 0.0165, 0.1442, 0.9279], ["Ti", 0.3364, 0.8692, 0.9405], ["O", 0.1784, 0.5247, 0.9021], ["O", 0.6856, 0.359, 0.6491], ["Al", 0.1521, 0.1181, 0.668], ["O", 0.0028, 0.8995, 0.8026], ["N", 0.5472, 0.4928, 0.8603], ["O", 0.5818, 0.9283, 0.9132], ["O", 0.3176, 0.2016, 0.6509], ["Al", 0.192, 0.0302, 0.9451], ["Al", 0.3476, 0.1726, 0.8944], ["Al", 0.4883, 0.3178, 0.9497], ["O", 0.2133, 0.2344, 0.7002], ["Al", 0.0005, 0.6938, 0.9453], ["O", 0.9867, 0.4567, 0.6527], ["Al", 0.6578, 0.6661, 0.8438], ["Ti", 0.5214, 0.4015, 0.7367], ["N", 0.5838, 0.8612, 0.7042], ["Ti", 0.6952, 0.5125, 0.6697], ["O", 0.0367, 0.0281, 0.9591], ["O", 0.3706, 0.6901, 0.7466], ["O", 0.5201, 0.3905, 0.6974], ["O", 0.3345, 0.7234, 0.9589], ["N", 0.1715, 0.9936, 0.7485]]}, "structure_after_r2scan": {"lattice_angstrom": [[9.567, 5.524, 0.0], [-9.567, 5.524, 0.0], [0.0, 0.0, 45.887]], "sites_fractional": [["Ga", 0.9949, 0.4952, 0.6133], ["Ga", 0.1637, 0.8349, 0.61], ["Ga", 0.9999, 0.0005, 0.6092], ["Ga", 0.1706, 0.3386, 0.6133], ["Ga", 0.3291, 0.6692, 0.6129], ["Ga", 0.3334, 0.1729, 0.6113], ["Ga", 0.5047, 0.5062, 0.6101], ["Ga", 0.6659, 0.8327, 0.6115], ["Ga", 0.4967, 0.9988, 0.6104], ["Ga", 0.6681, 0.3356, 0.6097], ["Ga", 0.8363, 0.6684, 0.6119], ["Ga", 0.8318, 0.1653, 0.6114], ["N", 0.1619, 0.6649, 0.5982], ["N", 0.3327, 0.0041, 0.5978], ["N", 0.1669, 0.1717, 0.5971], ["N", 0.3369, 0.5075, 0.5979], ["N", 0.4969, 0.8319, 0.5977], ["N", 0.5008, 0.3364, 0.5972], ["N", 0.6705, 0.6707, 0.597], ["N", 0.8312, 0.9996, 0.5975], ["N", 0.6638, 0.1653, 0.5975], ["N", 0.8357, 0.5011, 0.5968], ["N", 0.9998, 0.8339, 0.5961], ["N", 0.9998, 0.3314, 0.5982], ["Ga", 0.1656, 0.6656, 0.5554], ["Ga", 0.3333, 0.0009, 0.5549], ["Ga", 0.1669, 0.1682, 0.5549], ["Ga", 0.3335, 0.5012, 0.5553], ["Ga", 0.4991, 0.8322, 0.5551], ["Ga", 0.5, 0.3337, 0.5547], ["Ga", 0.6677, 0.6675, 0.5548], ["Ga", 0.8328, 1.0, 0.5549], ["Ga", 0.6665, 0.1665, 0.5548], ["Ga", 0.8348, 0.5009, 0.5549], ["Ga", 0.9995, 0.8327, 0.5543], ["Ga", 0.0004, 0.3333, 0.5555], ["N", 0.0, 0.5, 0.5409], ["N", 0.1667, 0.8333, 0.5409], ["N", 0.0, 0.0, 0.5409], ["N", 0.1667, 0.3333, 0.5409], ["N", 0.3333, 0.6667, 0.5409], ["N", 0.3333, 0.1667, 0.5409], ["N", 0.5, 0.5, 0.5409], ["N", 0.6667, 0.8333, 0.5409], ["N", 0.5, 0.0, 0.5409], ["N", 0.6667, 0.3333, 0.5409], ["N", 0.8333, 0.6667, 0.5409], ["N", 0.8333, 0.1667, 0.5409], ["Ga", 0.0, 0.5, 0.4983], ["Ga", 0.1667, 0.8333, 0.4983], ["Ga", 0.0, 0.0, 0.4983], ["Ga", 0.1667, 0.3333, 0.4983], ["Ga", 0.3333, 0.6667, 0.4983], ["Ga", 0.3333, 0.1667, 0.4983], ["Ga", 0.5, 0.5, 0.4983], ["Ga", 0.6667, 0.8333, 0.4983], ["Ga", 0.5, 0.0, 0.4983], ["Ga", 0.6667, 0.3333, 0.4983], ["Ga", 0.8333, 0.6667, 0.4983], ["Ga", 0.8333, 0.1667, 0.4983], ["N", 0.1667, 0.6667, 0.4843], ["N", 0.3333, 1.0, 0.4843], ["N", 0.1667, 0.1667, 0.4843], ["N", 0.3333, 0.5, 0.4843], ["N", 0.5, 0.8333, 0.4843], ["N", 0.5, 0.3333, 0.4843], ["N", 0.6667, 0.6667, 0.4843], ["N", 0.8333, 1.0, 0.4843], ["N", 0.6667, 0.1667, 0.4843], ["N", 0.8333, 0.5, 0.4843], ["N", 0.0, 0.8333, 0.4843], ["N", 1.0, 0.3333, 0.4843], ["Ga", 0.1667, 0.6667, 0.4417], ["Ga", 0.3333, 1.0, 0.4417], ["Ga", 0.1667, 0.1667, 0.4417], ["Ga", 0.3333, 0.5, 0.4417], ["Ga", 0.5, 0.8333, 0.4417], ["Ga", 0.5, 0.3333, 0.4417], ["Ga", 0.6667, 0.6667, 0.4417], ["Ga", 0.8333, 1.0, 0.4417], ["Ga", 0.6667, 0.1667, 0.4417], ["Ga", 0.8333, 0.5, 0.4417], ["Ga", 0.0, 0.8333, 0.4417], ["Ga", 1.0, 0.3333, 0.4417], ["N", 0.0, 0.5, 0.4277], ["N", 0.1667, 0.8333, 0.4277], ["N", 0.0, 0.0, 0.4277], ["N", 0.1667, 0.3333, 0.4277], ["N", 0.3333, 0.6667, 0.4277], ["N", 0.3333, 0.1667, 0.4277], ["N", 0.5, 0.5, 0.4277], ["N", 0.6667, 0.8333, 0.4277], ["N", 0.5, 0.0, 0.4277], ["N", 0.6667, 0.3333, 0.4277], ["N", 0.8333, 0.6667, 0.4277], ["N", 0.8333, 0.1667, 0.4277], ["Ga", 0.0, 0.5, 0.3851], ["Ga", 0.1667, 0.8333, 0.3851], ["Ga", 0.0, 0.0, 0.3851], ["Ga", 0.1667, 0.3333, 0.3851], ["Ga", 0.3333, 0.6667, 0.3851], ["Ga", 0.3333, 0.1667, 0.3851], ["Ga", 0.5, 0.5, 0.3851], ["Ga", 0.6667, 0.8333, 0.3851], ["Ga", 0.5, 0.0, 0.3851], ["Ga", 0.6667, 0.3333, 0.3851], ["Ga", 0.8333, 0.6667, 0.3851], ["Ga", 0.8333, 0.1667, 0.3851], ["N", 0.1667, 0.6667, 0.3711], ["N", 0.3333, 1.0, 0.3711], ["N", 0.1667, 0.1667, 0.3711], ["N", 0.3333, 0.5, 0.3711], ["N", 0.5, 0.8333, 0.3711], ["N", 0.5, 0.3333, 0.3711], ["N", 0.6667, 0.6667, 0.3711], ["N", 0.8333, 1.0, 0.3711], ["N", 0.6667, 0.1667, 0.3711], ["N", 0.8333, 0.5, 0.3711], ["N", 0.0, 0.8333, 0.3711], ["N", 1.0, 0.3333, 0.3711], ["H", 0.3333, 1.0, 0.3489], ["H", 0.1667, 0.1667, 0.3489], ["H", 0.3333, 0.5, 0.3489], ["H", 0.5, 0.8333, 0.3489], ["H", 0.6667, 0.6667, 0.3489], ["H", 0.6667, 0.1667, 0.3489], ["H", 0.8333, 0.5, 0.3489], ["H", 0.0, 0.8333, 0.3489], ["H", 1.0, 0.3333, 0.3489], ["Ga", 0.0001, 0.4998, 0.9957], ["Ga", 0.1704, 0.8348, 0.0002], ["Ga", 0.0042, 0.9999, 0.9997], ["Ga", 0.1609, 0.3293, 0.9973], ["Ga", 0.3325, 0.6725, 0.9978], ["Ga", 0.3318, 0.1666, 0.0038], ["Ga", 0.5006, 0.4973, 0.0021], ["Ga", 0.6684, 0.8302, 0.0002], ["Ga", 0.5009, 0.0003, 0.002], ["Ga", 0.6684, 0.3299, 0.002], ["Ga", 0.8382, 0.6663, 0.0037], ["Ga", 0.8303, 0.1543, 0.9968], ["N", 0.1652, 0.6646, 0.0137], ["N", 0.3348, 0.0006, 0.0155], ["N", 0.1649, 0.1693, 0.0147], ["N", 0.3312, 0.5002, 0.011], ["N", 0.503, 0.8325, 0.0136], ["N", 0.502, 0.3327, 0.0155], ["N", 0.6672, 0.6643, 0.0148], ["N", 0.836, 0.994, 0.0138], ["N", 0.67, 0.1644, 0.0146], ["N", 0.8351, 0.4966, 0.0141], ["N", 0.0039, 0.8357, 0.0149], ["N", 0.9949, 0.3296, 0.0117], ["Ga", 0.1658, 0.6657, 0.0558], ["Ga", 0.3332, 0.9993, 0.0573], ["Ga", 0.1654, 0.1675, 0.0568], ["Ga", 0.3316, 0.4999, 0.0554], ["Ga", 0.5001, 0.8326, 0.0563], ["Ga", 0.5008, 0.3334, 0.0575], ["Ga", 0.6668, 0.667, 0.0572], ["Ga", 0.834, 0.9999, 0.0561], ["Ga", 0.6679, 0.1662, 0.0567], ["Ga", 0.8347, 0.499, 0.0566], ["Ga", 0.0015, 0.8349, 0.057], ["Ga", 0.9986, 0.3331, 0.0548], ["N", 0.0, 0.5, 0.0705], ["N", 0.1667, 0.8333, 0.0705], ["N", 0.0, 0.0, 0.0705], ["N", 0.1667, 0.3333, 0.0705], ["N", 0.3333, 0.6667, 0.0705], ["N", 0.3333, 0.1667, 0.0705], ["N", 0.5, 0.5, 0.0705], ["N", 0.6667, 0.8333, 0.0705], ["N", 0.5, 0.0, 0.0705], ["N", 0.6667, 0.3333, 0.0705], ["N", 0.8333, 0.6667, 0.0705], ["N", 0.8333, 0.1667, 0.0705], ["Ga", 0.0, 0.5, 0.1132], ["Ga", 0.1667, 0.8333, 0.1132], ["Ga", 0.0, 0.0, 0.1132], ["Ga", 0.1667, 0.3333, 0.1132], ["Ga", 0.3333, 0.6667, 0.1132], ["Ga", 0.3333, 0.1667, 0.1132], ["Ga", 0.5, 0.5, 0.1132], ["Ga", 0.6667, 0.8333, 0.1132], ["Ga", 0.5, 0.0, 0.1132], ["Ga", 0.6667, 0.3333, 0.1132], ["Ga", 0.8333, 0.6667, 0.1132], ["Ga", 0.8333, 0.1667, 0.1132], ["N", 0.1667, 0.6667, 0.1272], ["N", 0.3333, 1.0, 0.1272], ["N", 0.1667, 0.1667, 0.1272], ["N", 0.3333, 0.5, 0.1272], ["N", 0.5, 0.8333, 0.1272], ["N", 0.5, 0.3333, 0.1272], ["N", 0.6667, 0.6667, 0.1272], ["N", 0.8333, 1.0, 0.1272], ["N", 0.6667, 0.1667, 0.1272], ["N", 0.8333, 0.5, 0.1272], ["N", 0.0, 0.8333, 0.1272], ["N", 1.0, 0.3333, 0.1272], ["Ga", 0.1667, 0.6667, 0.1698], ["Ga", 0.3333, 1.0, 0.1698], ["Ga", 0.1667, 0.1667, 0.1698], ["Ga", 0.3333, 0.5, 0.1698], ["Ga", 0.5, 0.8333, 0.1698], ["Ga", 0.5, 0.3333, 0.1698], ["Ga", 0.6667, 0.6667, 0.1698], ["Ga", 0.8333, 1.0, 0.1698], ["Ga", 0.6667, 0.1667, 0.1698], ["Ga", 0.8333, 0.5, 0.1698], ["Ga", 0.0, 0.8333, 0.1698], ["Ga", 1.0, 0.3333, 0.1698], ["N", 0.0, 0.5, 0.1837], ["N", 0.1667, 0.8333, 0.1837], ["N", 0.0, 0.0, 0.1837], ["N", 0.1667, 0.3333, 0.1837], ["N", 0.3333, 0.6667, 0.1837], ["N", 0.3333, 0.1667, 0.1837], ["N", 0.5, 0.5, 0.1837], ["N", 0.6667, 0.8333, 0.1837], ["N", 0.5, 0.0, 0.1837], ["N", 0.6667, 0.3333, 0.1837], ["N", 0.8333, 0.6667, 0.1837], ["N", 0.8333, 0.1667, 0.1837], ["Ga", 0.0, 0.5, 0.2264], ["Ga", 0.1667, 0.8333, 0.2264], ["Ga", 0.0, 0.0, 0.2264], ["Ga", 0.1667, 0.3333, 0.2264], ["Ga", 0.3333, 0.6667, 0.2264], ["Ga", 0.3333, 0.1667, 0.2264], ["Ga", 0.5, 0.5, 0.2264], ["Ga", 0.6667, 0.8333, 0.2264], ["Ga", 0.5, 0.0, 0.2264], ["Ga", 0.6667, 0.3333, 0.2264], ["Ga", 0.8333, 0.6667, 0.2264], ["Ga", 0.8333, 0.1667, 0.2264], ["N", 0.1667, 0.6667, 0.2403], ["N", 0.3333, 1.0, 0.2403], ["N", 0.1667, 0.1667, 0.2403], ["N", 0.3333, 0.5, 0.2403], ["N", 0.5, 0.8333, 0.2403], ["N", 0.5, 0.3333, 0.2403], ["N", 0.6667, 0.6667, 0.2403], ["N", 0.8333, 1.0, 0.2403], ["N", 0.6667, 0.1667, 0.2403], ["N", 0.8333, 0.5, 0.2403], ["N", 0.0, 0.8333, 0.2403], ["N", 1.0, 0.3333, 0.2403], ["H", 0.3333, 1.0, 0.2626], ["H", 0.1667, 0.1667, 0.2626], ["H", 0.3333, 0.5, 0.2626], ["H", 0.5, 0.8333, 0.2626], ["H", 0.6667, 0.6667, 0.2626], ["H", 0.6667, 0.1667, 0.2626], ["H", 0.8333, 0.5, 0.2626], ["H", 0.0, 0.8333, 0.2626], ["H", 1.0, 0.3333, 0.2626], ["Ti", 0.91, 0.5531, 0.8518], ["O", 0.9692, 0.3971, 0.8565], ["O", 0.0192, 0.991, 0.6485], ["Al", 0.6867, 0.6433, 0.9487], ["O", 0.4654, 0.8019, 0.7988], ["O", 0.4448, 0.32, 0.8068], ["O", 0.2165, 0.3652, 0.855], ["O", 0.6506, 0.8366, 0.6517], ["O", 0.4592, 0.8974, 0.8511], ["Ti", 0.1094, 0.0771, 0.7274], ["O", 0.3332, 0.8411, 0.9], ["O", 0.6904, 0.2853, 0.8051], ["Ti", 0.8965, 0.6079, 0.7237], ["Ti", 0.8134, 0.3063, 0.678], ["Ti", 0.8313, 0.4201, 0.7819], ["Ti", 0.5454, 0.0096, 0.8847], ["O", 0.7762, 0.4311, 0.8802], ["N", 0.8473, 0.6723, 0.6528], ["N", 0.1936, 0.9118, 0.849], ["Al", 0.8645, 0.7721, 0.897], ["Al", 0.3062, 0.5189, 0.7292], ["Ti", 0.0181, 0.3922, 0.7375], ["Ti", 0.6366, 0.0034, 0.6733], ["O", 0.3339, 0.046, 0.9211], ["O", 0.0014, 0.7706, 0.9129], ["O", 0.4939, 0.0136, 0.9616], ["Ti", 0.3658, 0.3855, 0.6737], ["O", 0.8995, 0.7401, 0.7517], ["O", 0.345, 0.8999, 0.7056], ["O", 0.6363, 0.2939, 0.9615], ["O", 0.2895, 0.6421, 0.8474], ["O", 0.653, 0.1493, 0.6933], ["N", 0.2138, 0.3791, 0.6535], ["Al", 0.1575, 0.4863, 0.8646], ["O", 0.9231, 0.9997, 0.7325], ["O", 0.7976, 0.4561, 0.6977], ["N", 0.854, 0.7222, 0.8562], ["Ti", 0.0837, 0.4333, 0.9328], ["O", 0.4675, 0.1202, 0.8705], ["Al", 0.3075, 0.8398, 0.6685], ["O", 0.6481, 0.8081, 0.8519], ["N", 0.4994, 0.5995, 0.8166], ["O", 0.0223, 0.7185, 0.6995], ["N", 0.1731, 0.8572, 0.9593], ["N", 0.9873, 0.0364, 0.8531], ["O", 0.7059, 0.6202, 0.9116], ["O", 0.9272, 0.2956, 0.7039], ["Al", 0.1462, 0.1881, 0.868], ["O", 0.1697, 0.8487, 0.6509], ["Ti", 0.833, 0.2759, 0.8844], ["Al", 0.3519, 0.0238, 0.7352], ["Al", 0.6563, 0.1516, 0.9461], ["N", 0.846, 0.9362, 0.9077], ["O", 0.1711, 0.5298, 0.7074], ["N", 0.6803, 0.4259, 0.7604], ["O", 0.6618, 0.1852, 0.9086], ["O", 0.7386, 0.0945, 0.8662], ["Ti", 0.7924, 0.8125, 0.7371], ["O", 0.6706, 0.7777, 0.7667], ["O", 0.5346, 0.5155, 0.6508], ["N", 0.7832, 0.0982, 0.9577], ["Ti", 0.5902, 0.7143, 0.6847], ["Ti", 0.0752, 0.8357, 0.7746], ["O", 0.1284, 0.3205, 0.9566], ["O", 0.4725, 0.9618, 0.6514], ["Al", 0.3857, 0.9002, 0.7901], ["O", 0.4423, 0.2043, 0.7463], ["O", 0.6706, 0.7894, 0.9595], ["Al", 0.1591, 0.5029, 0.6697], ["Ti", 0.8124, 0.9727, 0.8679], ["Al", 0.3516, 0.0743, 0.8401], ["Ti", 0.4076, 0.4159, 0.8366], ["O", 0.0745, 0.6461, 0.8684], ["N", 0.9565, 0.2638, 0.9092], ["O", 0.3312, 0.1907, 0.964], ["O", 0.542, 0.4876, 0.9621], ["O", 0.9116, 0.5512, 0.8122], ["N", 0.0103, 0.5297, 0.9542], ["Ti", 0.4963, 0.6609, 0.7779], ["Al", 0.6371, 0.4586, 0.8912], ["O", 0.3087, 0.2, 0.8564], ["O", 0.8939, 0.3069, 0.7674], ["O", 0.1641, 0.3751, 0.7482], ["N", 0.723, 0.6853, 0.7052], ["O", 0.4113, 0.5515, 0.6958], ["Ti", 0.2526, 0.7935, 0.8641], ["Al", 0.0166, 0.8881, 0.841], ["O", 0.9808, 0.5458, 0.7488], ["O", 0.4445, 0.4967, 0.7516], ["O", 0.4526, 0.9647, 0.7546], ["O", 0.1027, 0.9754, 0.6946], ["Al", 0.4478, 0.8447, 0.7283], ["N", 0.1672, 0.1506, 0.9079], ["Ti", 0.5345, 0.2513, 0.7871], ["O", 0.205, 0.7959, 0.7865], ["Al", 0.0107, 0.8222, 0.6698], ["O", 0.8463, 0.6698, 0.9632], ["O", 0.2881, 0.6767, 0.6544], ["O", 0.7946, 0.1471, 0.6515], ["Al", 0.7186, 0.9354, 0.9356], ["O", 0.4955, 0.3275, 0.9114], ["O", 0.4184, 0.0633, 0.8055], ["Al", 0.4694, 0.75, 0.8356], ["Ti", 0.0165, 0.1357, 0.9281], ["Ti", 0.3413, 0.8698, 0.9402], ["O", 0.1878, 0.5217, 0.9024], ["O", 0.6914, 0.358, 0.6495], ["Al", 0.1619, 0.1154, 0.6692], ["O", 0.0093, 0.8904, 0.8028], ["N", 0.5565, 0.4865, 0.86], ["O", 0.5791, 0.9208, 0.9145], ["O", 0.3245, 0.2011, 0.6512], ["Al", 0.1962, 0.0326, 0.9429], ["Al", 0.3631, 0.1682, 0.894], ["Al", 0.4936, 0.3151, 0.9494], ["O", 0.2255, 0.2331, 0.7009], ["Al", 0.0075, 0.6957, 0.9451], ["O", 0.9926, 0.4561, 0.6533], ["Al", 0.666, 0.6598, 0.8433], ["Ti", 0.5308, 0.3964, 0.737], ["N", 0.5899, 0.8629, 0.7043], ["Ti", 0.7026, 0.5112, 0.67], ["O", 0.0404, 0.0281, 0.9594], ["O", 0.3803, 0.6857, 0.7468], ["O", 0.5299, 0.3905, 0.6975], ["O", 0.3353, 0.723, 0.9593], ["N", 0.1829, 0.9921, 0.7496]]}, "definitions": "The barrier for holes is the channel's valence edge less the insulator's, and that for electrons is the insulator's conduction edge less the channel's. By our own rule, the glass's valence edge passes over one filled level for every 20 anions, which in oxides usually puts it 0.2 to 0.7 eV under the highest, and with nitrogen can put it further. Its conduction edge passes over up to as many empty levels that are spread over fewer than ten atoms.", "run_times": ["r²SCAN and HSE06 on the channel's crystal (4 atoms): 11 s on 16 vCPUs (Intel Xeon).", "melt, quench and vibrations of the glass with PET-MAD, 6 runs (114 atoms): 3,258 to 14,313 s each on 4 vCPUs (AMD EPYC).", "r²SCAN relaxation of the glass in the DFT code, 6 runs (114 atoms): 210 to 437 s each on 16 vCPUs (AMD EPYC, Intel Xeon).", "levels of the glass in the DFT code, once with HSE06 and twice with dielectric-dependent PBE0, 6 runs (114 atoms): 281 to 452 s each on 16 vCPUs (AMD EPYC, Intel Xeon).", "melt and quench of the insulator on the channel with PET-MAD, 10 runs (295 atoms): 728 to 14,176 s each on 16 vCPUs (AMD EPYC, Intel Xeon).", "r²SCAN relaxation of the stack in the DFT code, 10 runs (385 atoms): 306 to 834 s each on 16 vCPUs (AMD EPYC, Intel Xeon)."]}